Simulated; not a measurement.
{"formula": "NiPd5", "space_group": "R32", "property": "band gap", "method": {"name": "HSE06, without phonons or spin–orbit coupling", "program": "dft", "known_error": "In our tests HSE06 closed several narrow gaps, of up to 0.3 eV, and an optical one of 0.75 eV. A zero can also be false where the real crystal has a lower symmetry."}, "notes": ["The remaining notes are on the crystal's structure and ground state.", "r²SCAN can give a metal moments that are too large, or that the real one lacks, and can choose the wrong order."], "caution": "The crystal's structure or ground state is in some doubt; see the notes after the results.", "structure": {"cell": {"a": 4.696, "c": 13.627}, "sites": [["Ni", "3a", 0, 0, 0], ["Pd", "6c", 0, 0, 0.3331], ["Pd", "9e", 0.3354, 0, 0.5]], "relaxed_in": "r²SCAN", "starting_structure": "a calculated one from the Alexandria database"}, "values": {"band_gap_eV": 0.0}, "ground_state": {"method": "r²SCAN", "program": "dft", "energy_above_hull_meV_per_atom": 58, "band_gap_eV": 0.0, "magnetic_order": "ferromagnetic", "kind_of_order_is_decided_in_this_method": false}, "notes_on_the_results": {"notes": ["Neither spin has a gap at the Fermi level in HSE06.", "The remaining notes are on the crystal's structure and ground state.", "Another structure of this formula, one from Alexandria in space group P4/mmm, lies 54 meV per atom below the crystal.", "The magnetic order is undecided, since the lowest states are too close to rank with confidence."]}, "run_times": {"this_property": ["HSE06 single point with band energies (6 atoms, 196 k-points, bands at 10 k-points, spin-polarised): 3.9 min on 16 vCPUs (AMD EPYC).", "HSE06 single point (6 atoms, 196 k-points, spin-polarised): 1.8 min on 16 vCPUs (AMD EPYC).", "Together these used 91 vCPU-minutes."]}}